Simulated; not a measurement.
{"formula": "SrB2O4", "space_group": "Pbcn", "property": "quasiparticle band gap", "method": {"name": "G₀W₀ from r²SCAN, without phonons or spin–orbit coupling, but for the values that name the coupling", "program": "dft", "known_error": "In our tests on 11 crystals to which it gave over 7 eV, G₀W₀ from r²SCAN missed the measured band gap by 0.45 eV on average and by up to 0.9, and was too wide in all five oxides and too narrow in three of four fluorides."}, "notes": ["For the gap with spin–orbit coupling, each band edge is moved as the coupling moves it in r²SCAN.", "Excitons absorb light below this gap: by some tens of meV in a covalent semiconductor, by up to several tenths of an eV in an oxide, and by 1 to 4 eV where molecular ions or separate groups, such as NO₂⁻ or VO₄³⁻, hold them.", "The DFT code gives the quasiparticle levels, and our own scripts extrapolate them in plane waves and k-points and interpolate them onto a denser mesh of k-points.", "Coordinates of k are in the reciprocal axes of the conventional cell.", "The remaining notes are on the crystal's structure and ground state.", "A real form can lie above another if it is made at high pressure or temperature. DFT can also misrank two forms, as r²SCAN puts rutile above anatase, and hcp Co above bcc."], "structure": {"cell": {"a": 12.033, "b": 4.343, "c": 6.583}, "sites": [["Sr", "4c", 0, 0.2382, 0.25], ["B", "8d", 0.1943, 0.3305, 0.6262], ["O", "8d", 0.091, 0.2364, 0.5944], ["O", "8d", 0.2112, 0.3503, 0.1471]], "relaxed_in": "r²SCAN", "starting_structure": "a measured one from the Crystallography Open Database"}, "values": {"band_gap_eV": 8.25, "gap_type": "indirect, but nearly direct", "valence_top_at": "zone-boundary point k = (0, 0.5, 0)", "conduction_bottom_at": "Γ", "least_direct_gap_eV": 8.33, "least_direct_gap_at": "Γ", "numerical_error_eV": 0.11, "quasiparticle_weight_at_valence_top": 0.8, "quasiparticle_weight_at_conduction_bottom": 0.87, "gap_between_the_same_states_in_r²SCAN_eV": 5.64, "gap_between_the_same_states_with_bare_exchange_eV": 15.2, "band_gap_with_spin_orbit_eV": 8.25, "least_direct_gap_with_spin_orbit_eV": 8.33}, "ground_state": {"method": "r²SCAN", "program": "dft", "energy_above_hull_meV_per_atom": 7, "band_gap_eV": 5.64, "magnetic_order": "none"}, "notes_on_the_results": {"notes": ["On 18 k-points, with the screening and the empty bands cut off at 100 eV, G₀W₀'s gap is an unconverged 7.52 eV. Extrapolating the mesh, from 8 and 18 points, changes that by +0.02 eV. Extrapolating the basis, by runs with harder PAW files and cutoffs of up to 260 eV on a coarser mesh, and by a remainder that is fitted to higher cutoffs in small cells, changes it by +0.71 eV. The numerical error is about ±0.11 eV, mostly from the basis.", "Leaving out phonons usually makes so wide a gap wider than the real one, but G₀W₀ itself can fall short here, and the two errors then partly cancel: against measured gaps with the phonons' narrowing removed, G₀W₀ from r²SCAN was 0.3 eV too narrow in MgO and 0.9 in LiF.", "Spin–orbit coupling changes r²SCAN's gap by under 0.02 eV.", "The remaining notes are on the crystal's structure and ground state.", "The crystal lies 7 meV per atom above another structure of this formula, one built by analogy with a form of SrB₂S₄, in space group P2_1/c."]}, "run_times": {"this_property": ["G₀W₀@r²SCAN quasiparticle energies with their ground state, 4 runs (28 atoms): from 22 s (2 k-points, 861 bands, 100 eV screening cutoff) to 64 s (2 k-points, 1,736 bands, 165 eV screening cutoff) on 4 vCPUs (AMD EPYC), summing to 2.8 min.", "G₀W₀@r²SCAN quasiparticle energies with their ground state, 2 runs (28 atoms): 28 s (18 k-points, 861 bands, 100 eV screening cutoff) and 66 s (2 k-points, 3,355 bands, 260 eV screening cutoff) on 16 vCPUs (AMD EPYC).", "r²SCAN single point with band energies (28 atoms, 24 k-points, bands at 7 k-points): 14 s on 4 vCPUs (AMD EPYC).", "r²SCAN+SOC single point with band energies (28 atoms, 24 k-points, with a search for the band edges over many further k-points): 25 s on 16 vCPUs (AMD EPYC).", "Together these used 44 vCPU-minutes."]}}